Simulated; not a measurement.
{"formula": "Mg2SiSe4", "space_group": "Pnma", "property": "point defect", "of": {"defect": "Li on Mg's site", "site": ["Mg", "4c", 0.2318, 0.25, 0.4939]}, "method": {"name": "HSE06 supercell at one k-point, with the atoms held where r²SCAN left them after a search in PBEsol, and corrected for its size", "program": "VASP 6.6.1, with our DFT code for the band gap and the permittivities, and pydefect 0.10.1 for the correction", "known_error": "Only two deep acceptors' levels were checked, which were 0.06 and 0.13 eV deeper than measured; it binds localised holes less deeply than our study in r²SCAN, by up to 2 eV in the widest gaps."}, "notes": ["Only the nearest neighbours are listed, so longer bonds may be left out.", "The remaining notes are on the crystal's structure and ground state.", "The gap in r²SCAN is typically 20 to 30% too narrow, by our tests."], "caution": "Some of these results are doubtful; see the notes after them.", "values": {"host_band_gap_eV": 3.07, "stable_charges": [0, -1], "further_charges_may_be_stable": true, "transition_levels": [{"charges": "0/-1", "above_valence_band_eV": null, "below_conduction_band_eV": null}]}, "structure": {"cell": {"a": 13.405, "b": 7.831, "c": 6.254}, "sites": [["Mg", "4a", 0, 0, 0], ["Mg", "4c", 0.2318, 0.25, 0.4939], ["Si", "4c", 0.4111, 0.25, 0.9045], ["Se", "4c", 0.0677, 0.25, 0.7431], ["Se", "4c", 0.4076, 0.25, 0.2646], ["Se", "8d", 0.1673, 0.5212, 0.2491]], "relaxed_in": "r²SCAN", "starting_structure": "a calculated one from the Materials Project"}, "ground_state": {"method": "r²SCAN", "program": "our DFT code", "energy_above_hull_meV_per_atom": 0, "magnetic_order": "none"}, "notes_on_the_results": {"notes": ["Charges from +1 to −1 were calculated, in a supercell of 56 atoms whose images lie 10.0 Å apart. There, at one mean-value k-point, away from Γ, VASP relaxed seven defect structures with PBEsol, and then, with r²SCAN, the best at each charge that the defect held. A relaxation stops, often at its first step in the second functional, once it is predicted to gain under 4 meV more in the first or 8 meV in the second, and that gain is counted. One that runs out of steps may have up to 50 meV left. The size correction (after Kumagai and Oba) uses a static permittivity of 9.4 to 10.7 by axis. Of two sites it is on the one that is lowest at a charge of −1, by 0.17 eV in PBEsol. Its other charges were started only there, and on another site its levels may differ.", "VASP then ran HSE06 on three of the defect's structures and on the perfect cell, with the atoms held. Those are the states that were stable in r²SCAN or might become so, and the hybrid hasn't tested any other charge. The valence-band top is the perfect cell's highest level, moved by r²SCAN's step from its k-point to the true top, and the gap of 3.1 eV is HSE06's by our DFT code.", "As the Fermi level rises through the gap, the defect's charge goes from 0 to −1. (0/−1) isn't settled: at a charge of 0, the study in r²SCAN, with self-interaction taken out, traps its hole, and the hybrid binds it less than that study does, and by under 0.6 eV if at all, on a structure from that study. It isn't known whether the defect can turn positive.", "Counting from the valence-band top, the study from r²SCAN's energies, in the same gap, has (0/−1) at 0.41 eV. That study's energy at a charge of 0 isn't plain r²SCAN's, whose self-interaction tends to spread a carrier. The trapped hole's energy is taken from its orbital, as calculated in the same structure without that carrier.", "At a charge of −1, it has 6 Se at 2.66 to 2.80 Å, where Mg had 6 Se at 2.70 to 2.76 Å.", "With self-interaction taken out, the study in r²SCAN traps a hole 0.41 eV from the valence-band top, at a charge of 0. Methods can differ by half an eV or more on such a carrier, even on one structure.", "These further numbers aren't settled. A state at a charge of 0 isn't counted, since a carrier is bound less than in r²SCAN with its self-interaction taken out. If it is counted, then by HSE06's own states, at 0 and −1, (0/−1) lies 0.11 eV above the valence-band top.", "No starting structure put a second hole into the first one's distortion, so a state with two may lie lower than any here, which would deepen its level or add one.", "HSE06 often makes so wide a gap too narrow, by a few tenths of an eV or, in the widest, by over 2 eV, so levels may lie further from one edge or both than is given, and one just inside the true gap may be missed."]}, "run_times": {"this_property": ["Our DFT code, r²SCAN single point (28 atoms, 18 k-points): 23 s on 4 vCPUs (AMD EPYC).", "Our DFT code, HSE06 single point (28 atoms, 18 k-points): 1.9 min on 32 vCPUs (AMD EPYC).", "Our DFT code, r²SCAN single point with band energies (28 atoms, 32 k-points, bands at 4 k-points): 14 s on 16 vCPUs (AMD EPYC).", "Our DFT code, r²SCAN DFPT Γ-point phonons, permittivity and Born charges with their ground state (28 atoms, 24 k-points, further k-points of its own for the field's response): 3.7 min on 16 vCPUs (AMD EPYC).", "pydefect, finite-size charge corrections, 18 runs: 2 to 4 s each on 4 vCPUs, summing to 55 s.", "Its runs, timed or not, include those on the perfect crystal, and the semilocal search for the defect's structures."]}}